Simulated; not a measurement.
{"series": "The resistivity of foreign atoms on the Si site of Ni3Si", "what_changes": "the foreign element", "about": "These values are gathered from the members' own records, and the series may have further members that aren't given here. A pair of members is compared in the methods that have both. The methods disagree on it if two put it in opposite orders, each by more than any stated margin, and it's otherwise too close to tell if one is within that margin. Signs are counted likewise. A percentage is null where the mean size is within the margin. Agreement between methods doesn't show that they're right.", "quantities": [{"quantity": "the added resistivity in the dilute limit, in µΩ·cm per at.%, as a mean over directions", "methods_and_checks": ["The cold residual resistivity of a lone relaxed defect, by plane-wave PAW DFT, with no spin–orbit coupling. This method passed its lab check on elemental metals. The main method differed from the measured residual resistivities of 67 solutes and vacancies, in 12 elemental metals, by 30% on average, where our limit for passing is 35%. The 6 vacancies were off by a factor of 1.6 on average (5 too high), and the 12 solutes in cobalt by a factor of 1.6 on average (11 too low). The worst was a magnetic solute, too low by a factor of 4.9 in r²SCAN, but within a quarter in three other functionals. The main method differed from 6 less certain values, among them Ru's only two, by a factor of 2.3 on average. We found no measurement for Rh, Ir or a compound."], "members": [{"member": "C bound to a vacancy on the Si site", "note": "The small cell's value is 216% higher, so the large one's may not have converged.", "r²SCAN": 18.8, "PBEsol": 19.8, "RPBE": 20.1, "LAK": 18.2}, {"member": "N bound to a vacancy on the Si site", "note": "Another form lies within 0.04 eV, and may be the real one.", "r²SCAN": 54.8, "PBEsol": 56.9, "RPBE": 59.1, "LAK": 54.1}, {"member": "O bound to a vacancy on the Si site", "r²SCAN": 34.3, "PBEsol": 37.0, "RPBE": 38.2, "LAK": 34.2}, {"member": "Cl", "r²SCAN": 34.8, "PBEsol": 38.4, "RPBE": 47.0, "LAK": 31.3}], "agreement": {"margin": 0.1, "all methods": {"on_each_member's_sign": {"agree": 4, "disagree": 0}, "on_each_pair's_order": {"agree": 5, "disagree": 1}}, "PBEsol against r²SCAN": {"on_each_member's_sign": {"agree": 4, "disagree": 0}, "on_each_pair's_order": {"agree": 6, "disagree": 0}, "mean_difference": 2.35, "mean_absolute_difference_as_percent_of_the_mean_size": 6.6, "mean_absolute_difference_in_changes_between_members_as_percent_of_their_mean_size": 7.7}, "RPBE against r²SCAN": {"on_each_member's_sign": {"agree": 4, "disagree": 0}, "on_each_pair's_order": {"agree": 6, "disagree": 0}, "mean_difference": 5.43, "mean_absolute_difference_as_percent_of_the_mean_size": 15.2, "mean_absolute_difference_in_changes_between_members_as_percent_of_their_mean_size": 30.5}, "LAK against r²SCAN": {"on_each_member's_sign": {"agree": 4, "disagree": 0}, "on_each_pair's_order": {"agree": 5, "disagree": 1}, "mean_difference": -1.22, "mean_absolute_difference_as_percent_of_the_mean_size": 3.4, "mean_absolute_difference_in_changes_between_members_as_percent_of_their_mean_size": 9.5}}}]}